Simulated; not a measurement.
{"material": "amorphous Al₀.₅Si₀.₅O₁.₅N₀.₁₇ on 4H-SiC", "family": "amorphous insulators on GaN and silicon carbide", "design": {"channel": "4H-SiC", "host": "Al", "guest": "Si", "share": 0.5, "nitrogen": 0.1}, "what": "one periodic stack of amorphous Al₀.₅Si₀.₅O₁.₅N₀.₁₇ and 4H-SiC(0001), with two interfaces", "formula": "Al21C120H24N7O75Si141", "method": "Quenched from the melt with the learned potential PET-MAD, and partly relaxed in r²SCAN with the channel's inner planes held. The barriers use this stack's line-up, HSE06 edges for the channel, and dielectric-dependent PBE0 edges for the vibrating glass. The channel is two mirrored halves, whose backs are capped with hydrogen and face each other across a gap.", "check_against_measurements": {"summary": "Barriers for holes were compared with 18 photoemission values from three groups, mostly of simple oxides on GaN. A change of insulator within one group's values was 0.63 eV off, against 1.03 eV for predicting no change, but among the metal oxides alone it was hardly better than predicting no change. Barriers for electrons failed the same check (1.6 eV off, no better than no change), and oxynitrides, the interface's own dipole and the other properties are unchecked.", "properties": {"barrier for holes": {"bar": "missed, with an error in a change of 0.63 eV, where 0.5 was allowed and predicting no change gives 1.03", "least_change_taken_as_resolved": "0.65 eV"}}, "failed": {"barrier for electrons": "an error in a change of 1.63 eV, against a bar of 0.50 and 1.60 for predicting no change"}}, "known_limit": "Against 12 measured cases on GaN and SiC, ten of this method's conduction edges were within about 0.8 eV, as often high as low. MgO's was about 3 eV too low, and that of an oxide of Al and Ti 1.5 eV too high. So a change in the barrier for electrons between insulators was no better than predicting none.", "caveats": ["By our own rule, a cell is partly crystallised if its cations' strongest Bragg peak is over half a perfect crystal's. Glassy ones have 0.15 to 0.4 of it, and some lie between.", "The hybrid's gaps of these glasses can miss those of real films by about 2 eV either way. Silica's is 9.9 eV against a measured 8.9 (Afanas'ev and Stesmans, 2000), and MgO's barriers on GaN are 2.3 eV for holes and 0.1 for electrons, against a measured 1.2 and 2.8 (Supardan and colleagues, 2019)."], "against_photoemission": "This very pair wasn't compared. In the check's Al₂O₃ on 4H-SiC, the insulator's conduction edge over the channel's valence edge is 0.82 eV below one group's measured value, and the barrier for holes is 0.71 eV above one group's measured value. In the check's Al₂Hf₂O₇ on 4H-SiC, the insulator's conduction edge over the channel's valence edge is 0.24 eV below one group's measured value, and the barrier for holes is 1.01 eV above one group's measured value. In the check's SiO₂ on 4H-SiC, the insulator's conduction edge over the channel's valence edge is 0.13 eV above one group's measured value, and the barrier for holes is 0.88 eV above one group's measured value. Nitrogen moves the valence edge, and this design may miss by another amount.", "quench_ps": 13.8, "partly_crystallised": false, "strongest_bragg_peak_of_the_cations": 0.208, "barriers_ev": {"electrons": 1.838, "holes": 2.514}, "r2scan_gap_at_one_k_point_ev": 2.229, "largest_force_left_ev_angstrom": 0.036, "structure_from_learned_potential": {"lattice_angstrom": [[9.228, 5.328, 0.0], [-9.228, 5.328, 0.0], [0.0, 0.0, 47.065]], "sites_fractional": [["Si", 0.9987, 0.5014, 0.5807], ["Si", 0.1729, 0.835, 0.5831], ["Si", 0.9997, 0.0025, 0.5825], ["Si", 0.1706, 0.3354, 0.5821], ["Si", 0.3285, 0.6618, 0.5842], ["Si", 0.3279, 0.1662, 0.5851], ["Si", 0.508, 0.5078, 0.5838], ["Si", 0.6748, 0.8345, 0.5825], ["Si", 0.5041, 0.0091, 0.5845], ["Si", 0.6684, 0.3379, 0.5815], ["Si", 0.8339, 0.6641, 0.5817], ["Si", 0.8313, 0.1632, 0.5794], ["C", 0.1677, 0.6665, 0.5689], ["C", 0.3367, 0.004, 0.5696], ["C", 0.1654, 0.1681, 0.5694], ["C", 0.3365, 0.5014, 0.5698], ["C", 0.5012, 0.8342, 0.5727], ["C", 0.4982, 0.3345, 0.5707], ["C", 0.6712, 0.6691, 0.5682], ["C", 0.8353, 0.9993, 0.5674], ["C", 0.6678, 0.1701, 0.5683], ["C", 0.8342, 0.5014, 0.5672], ["C", 0.0022, 0.8348, 0.5708], ["C", 0.0023, 0.3339, 0.5696], ["Si", 0.1673, 0.6671, 0.5289], ["Si", 0.3345, 0.0012, 0.5295], ["Si", 0.1667, 0.1669, 0.529], ["Si", 0.3341, 0.5002, 0.5292], ["Si", 0.4996, 0.8333, 0.5301], ["Si", 0.4991, 0.3332, 0.5297], ["Si", 0.6674, 0.6669, 0.5286], ["Si", 0.8336, 0.9992, 0.5281], ["Si", 0.6658, 0.1669, 0.5285], ["Si", 0.8332, 0.5004, 0.5279], ["Si", 0.0004, 0.8337, 0.5294], ["Si", 0.0008, 0.3335, 0.5286], ["C", 0.1667, 0.5, 0.5155], ["C", 0.3333, 0.8333, 0.5155], ["C", 0.1667, 1.0, 0.5155], ["C", 0.3333, 0.3333, 0.5155], ["C", 0.5, 0.6667, 0.5155], ["C", 0.5, 0.1667, 0.5155], ["C", 0.6667, 0.5, 0.5155], ["C", 0.8333, 0.8333, 0.5155], ["C", 0.6667, 1.0, 0.5155], ["C", 0.8333, 0.3333, 0.5155], ["C", 0.0, 0.6667, 0.5155], ["C", 0.0, 0.1667, 0.5155], ["Si", 0.1667, 0.5, 0.4753], ["Si", 0.3333, 0.8333, 0.4753], ["Si", 0.1667, 1.0, 0.4753], ["Si", 0.3333, 0.3333, 0.4753], ["Si", 0.5, 0.6667, 0.4753], ["Si", 0.5, 0.1667, 0.4753], ["Si", 0.6667, 0.5, 0.4753], ["Si", 0.8333, 0.8333, 0.4753], ["Si", 0.6667, 1.0, 0.4753], ["Si", 0.8333, 0.3333, 0.4753], ["Si", 0.0, 0.6667, 0.4753], ["Si", 0.0, 0.1667, 0.4753], ["C", 0.1667, 0.6667, 0.4619], ["C", 0.3333, 0.0, 0.4619], ["C", 0.1667, 0.1667, 0.4619], ["C", 0.3333, 0.5, 0.4619], ["C", 0.5, 0.8333, 0.4619], ["C", 0.5, 0.3333, 0.4619], ["C", 0.6667, 0.6667, 0.4619], ["C", 0.8333, 0.0, 0.4619], ["C", 0.6667, 0.1667, 0.4619], ["C", 0.8333, 0.5, 0.4619], ["C", 0.0, 0.8333, 0.4619], ["C", 0.0, 0.3333, 0.4619], ["Si", 0.1667, 0.6667, 0.4218], ["Si", 0.3333, 0.0, 0.4218], ["Si", 0.1667, 0.1667, 0.4218], ["Si", 0.3333, 0.5, 0.4218], ["Si", 0.5, 0.8333, 0.4218], ["Si", 0.5, 0.3333, 0.4218], ["Si", 0.6667, 0.6667, 0.4218], ["Si", 0.8333, 0.0, 0.4218], ["Si", 0.6667, 0.1667, 0.4218], ["Si", 0.8333, 0.5, 0.4218], ["Si", 0.0, 0.8333, 0.4218], ["Si", 0.0, 0.3333, 0.4218], ["C", 1.0, 0.5, 0.4085], ["C", 0.1667, 0.8333, 0.4085], ["C", 0.0, 0.0, 0.4085], ["C", 0.1667, 0.3333, 0.4085], ["C", 0.3333, 0.6667, 0.4085], ["C", 0.3333, 0.1667, 0.4085], ["C", 0.5, 0.5, 0.4085], ["C", 0.6667, 0.8333, 0.4085], ["C", 0.5, 1.0, 0.4085], ["C", 0.6667, 0.3333, 0.4085], ["C", 0.8333, 0.6667, 0.4085], ["C", 0.8333, 0.1667, 0.4085], ["Si", 1.0, 0.5, 0.3683], ["Si", 0.1667, 0.8333, 0.3683], ["Si", 0.0, 0.0, 0.3683], ["Si", 0.1667, 0.3333, 0.3683], ["Si", 0.3333, 0.6667, 0.3683], ["Si", 0.3333, 0.1667, 0.3683], ["Si", 0.5, 0.5, 0.3683], ["Si", 0.6667, 0.8333, 0.3683], ["Si", 0.5, 1.0, 0.3683], ["Si", 0.6667, 0.3333, 0.3683], ["Si", 0.8333, 0.6667, 0.3683], ["Si", 0.8333, 0.1667, 0.3683], ["C", 0.1667, 0.6667, 0.3549], ["C", 0.3333, 0.0, 0.3549], ["C", 0.1667, 0.1667, 0.3549], ["C", 0.3333, 0.5, 0.3549], ["C", 0.5, 0.8333, 0.3549], ["C", 0.5, 0.3333, 0.3549], ["C", 0.6667, 0.6667, 0.3549], ["C", 0.8333, 0.0, 0.3549], ["C", 0.6667, 0.1667, 0.3549], ["C", 0.8333, 0.5, 0.3549], ["C", 0.0, 0.8333, 0.3549], ["C", 0.0, 0.3333, 0.3549], ["H", 0.1667, 0.6667, 0.3321], ["H", 0.3333, 0.0, 0.3321], ["H", 0.1667, 0.1667, 0.3321], ["H", 0.3333, 0.5, 0.3321], ["H", 0.5, 0.8333, 0.3321], ["H", 0.5, 0.3333, 0.3321], ["H", 0.6667, 0.6667, 0.3321], ["H", 0.8333, 0.0, 0.3321], ["H", 0.6667, 0.1667, 0.3321], ["H", 0.8333, 0.5, 0.3321], ["H", 0.0, 0.8333, 0.3321], ["H", 0.0, 0.3333, 0.3321], ["Si", 0.9998, 0.5029, 0.0073], ["Si", 0.1696, 0.8345, 0.996], ["Si", 0.0001, 0.0052, 0.9988], ["Si", 0.169, 0.3446, 0.9999], ["Si", 0.3361, 0.6729, 0.0005], ["Si", 0.3301, 0.1753, 0.9998], ["Si", 0.5004, 0.5109, 0.0006], ["Si", 0.669, 0.8397, 0.9991], ["Si", 0.4997, 0.009, 0.9983], ["Si", 0.6618, 0.3321, 0.9991], ["Si", 0.8289, 0.6714, 0.9978], ["Si", 0.8322, 0.1704, 0.0017], ["C", 0.1671, 0.6707, 0.0133], ["C", 0.3308, 0.0041, 0.0116], ["C", 0.1638, 0.1731, 0.0131], ["C", 0.3342, 0.5069, 0.0145], ["C", 0.5013, 0.842, 0.0123], ["C", 0.5004, 0.3403, 0.0128], ["C", 0.668, 0.6731, 0.0141], ["C", 0.8344, 0.0041, 0.0134], ["C", 0.6644, 0.1698, 0.0138], ["C", 0.8309, 0.5024, 0.0115], ["C", 0.0019, 0.8355, 0.0106], ["C", 0.9999, 0.3368, 0.0145], ["Si", 0.1674, 0.6681, 0.054], ["Si", 0.3325, 0.0005, 0.0525], ["Si", 0.1661, 0.1676, 0.0532], ["Si", 0.334, 0.5011, 0.0539], ["Si", 0.5009, 0.8353, 0.0529], ["Si", 0.4999, 0.3343, 0.0532], ["Si", 0.6671, 0.6682, 0.0535], ["Si", 0.8333, 0.9999, 0.0534], ["Si", 0.6651, 0.1663, 0.0536], ["Si", 0.8319, 0.5003, 0.0536], ["Si", 0.0007, 0.8342, 0.0521], ["Si", 0.0004, 0.3334, 0.0546], ["C", 0.1667, 0.5, 0.0668], ["C", 0.3333, 0.8333, 0.0668], ["C", 0.1667, 1.0, 0.0668], ["C", 0.3333, 0.3333, 0.0668], ["C", 0.5, 0.6667, 0.0668], ["C", 0.5, 0.1667, 0.0668], ["C", 0.6667, 0.5, 0.0668], ["C", 0.8333, 0.8333, 0.0668], ["C", 0.6667, 1.0, 0.0668], ["C", 0.8333, 0.3333, 0.0668], ["C", 0.0, 0.6667, 0.0668], ["C", 0.0, 0.1667, 0.0668], ["Si", 0.1667, 0.5, 0.107], ["Si", 0.3333, 0.8333, 0.107], ["Si", 0.1667, 1.0, 0.107], ["Si", 0.3333, 0.3333, 0.107], ["Si", 0.5, 0.6667, 0.107], ["Si", 0.5, 0.1667, 0.107], ["Si", 0.6667, 0.5, 0.107], ["Si", 0.8333, 0.8333, 0.107], ["Si", 0.6667, 1.0, 0.107], ["Si", 0.8333, 0.3333, 0.107], ["Si", 0.0, 0.6667, 0.107], ["Si", 0.0, 0.1667, 0.107], ["C", 0.1667, 0.6667, 0.1204], ["C", 0.3333, 0.0, 0.1204], ["C", 0.1667, 0.1667, 0.1204], ["C", 0.3333, 0.5, 0.1204], ["C", 0.5, 0.8333, 0.1204], ["C", 0.5, 0.3333, 0.1204], ["C", 0.6667, 0.6667, 0.1204], ["C", 0.8333, 0.0, 0.1204], ["C", 0.6667, 0.1667, 0.1204], ["C", 0.8333, 0.5, 0.1204], ["C", 0.0, 0.8333, 0.1204], ["C", 0.0, 0.3333, 0.1204], ["Si", 0.1667, 0.6667, 0.1605], ["Si", 0.3333, 0.0, 0.1605], ["Si", 0.1667, 0.1667, 0.1605], ["Si", 0.3333, 0.5, 0.1605], ["Si", 0.5, 0.8333, 0.1605], ["Si", 0.5, 0.3333, 0.1605], ["Si", 0.6667, 0.6667, 0.1605], ["Si", 0.8333, 0.0, 0.1605], ["Si", 0.6667, 0.1667, 0.1605], ["Si", 0.8333, 0.5, 0.1605], ["Si", 0.0, 0.8333, 0.1605], ["Si", 0.0, 0.3333, 0.1605], ["C", 1.0, 0.5, 0.1738], ["C", 0.1667, 0.8333, 0.1738], ["C", 0.0, 0.0, 0.1738], ["C", 0.1667, 0.3333, 0.1738], ["C", 0.3333, 0.6667, 0.1738], ["C", 0.3333, 0.1667, 0.1738], ["C", 0.5, 0.5, 0.1738], ["C", 0.6667, 0.8333, 0.1738], ["C", 0.5, 1.0, 0.1738], ["C", 0.6667, 0.3333, 0.1738], ["C", 0.8333, 0.6667, 0.1738], ["C", 0.8333, 0.1667, 0.1738], ["Si", 1.0, 0.5, 0.214], ["Si", 0.1667, 0.8333, 0.214], ["Si", 0.0, 0.0, 0.214], ["Si", 0.1667, 0.3333, 0.214], ["Si", 0.3333, 0.6667, 0.214], ["Si", 0.3333, 0.1667, 0.214], ["Si", 0.5, 0.5, 0.214], ["Si", 0.6667, 0.8333, 0.214], ["Si", 0.5, 1.0, 0.214], ["Si", 0.6667, 0.3333, 0.214], ["Si", 0.8333, 0.6667, 0.214], ["Si", 0.8333, 0.1667, 0.214], ["C", 0.1667, 0.6667, 0.2274], ["C", 0.3333, 0.0, 0.2274], ["C", 0.1667, 0.1667, 0.2274], ["C", 0.3333, 0.5, 0.2274], ["C", 0.5, 0.8333, 0.2274], ["C", 0.5, 0.3333, 0.2274], ["C", 0.6667, 0.6667, 0.2274], ["C", 0.8333, 0.0, 0.2274], ["C", 0.6667, 0.1667, 0.2274], ["C", 0.8333, 0.5, 0.2274], ["C", 0.0, 0.8333, 0.2274], ["C", 0.0, 0.3333, 0.2274], ["H", 0.1667, 0.6667, 0.2501], ["H", 0.3333, 0.0, 0.2501], ["H", 0.1667, 0.1667, 0.2501], ["H", 0.3333, 0.5, 0.2501], ["H", 0.5, 0.8333, 0.2501], ["H", 0.5, 0.3333, 0.2501], ["H", 0.6667, 0.6667, 0.2501], ["H", 0.8333, 0.0, 0.2501], ["H", 0.6667, 0.1667, 0.2501], ["H", 0.8333, 0.5, 0.2501], ["H", 0.0, 0.8333, 0.2501], ["H", 0.0, 0.3333, 0.2501], ["Si", 0.8413, 0.4892, 0.6316], ["O", 0.4687, 0.4168, 0.7184], ["O", 0.3335, 0.6747, 0.966], ["O", 0.8291, 0.699, 0.7102], ["Si", 0.2423, 0.4895, 0.6407], ["O", 0.1396, 0.8736, 0.8151], ["O", 0.6831, 0.2189, 0.8052], ["O", 0.84, 0.1878, 0.9682], ["O", 0.9126, 0.8799, 0.9129], ["O", 0.087, 0.8432, 0.8703], ["Si", 0.2701, 0.9207, 0.8739], ["Al", 0.2155, 0.0542, 0.6954], ["N", 0.4258, 0.2421, 0.8134], ["N", 0.3557, 0.8706, 0.8463], ["Si", 0.5716, 0.1784, 0.9419], ["O", 0.4111, 0.6328, 0.8589], ["Al", 0.1526, 0.5268, 0.6991], ["O", 0.1798, 0.3386, 0.6195], ["Al", 0.9243, 0.2704, 0.6755], ["O", 0.5018, 0.0292, 0.9629], ["O", 0.9801, 0.3893, 0.7089], ["O", 0.569, 0.9704, 0.7343], ["O", 0.2154, 0.6832, 0.802], ["Al", 0.7297, 0.9804, 0.7468], ["O", 0.7326, 0.4004, 0.7174], ["Al", 0.3243, 0.5022, 0.9454], ["O", 0.6925, 0.3614, 0.616], ["O", 0.0357, 0.9734, 0.7033], ["O", 0.6849, 0.1712, 0.9204], ["O", 0.6501, 0.3143, 0.9646], ["Si", 0.8661, 0.853, 0.6973], ["O", 0.262, 0.9556, 0.6694], ["Al", 0.9995, 0.7538, 0.8374], ["O", 0.196, 0.7059, 0.6987], ["Si", 0.7453, 0.811, 0.8251], ["Si", 0.6837, 0.1161, 0.6364], ["O", 0.1745, 0.3767, 0.9665], ["O", 0.8787, 0.5393, 0.6636], ["O", 0.1459, 0.4668, 0.8386], ["Al", 0.6418, 0.9737, 0.6951], ["O", 0.9784, 0.1396, 0.6591], ["O", 0.5338, 0.5434, 0.6172], ["O", 0.4647, 0.8972, 0.683], ["Al", 0.2874, 0.7707, 0.9363], ["O", 0.6573, 0.6683, 0.8062], ["O", 0.2955, 0.6239, 0.6188], ["Si", 0.3268, 0.2239, 0.9319], ["O", 0.1643, 0.1738, 0.8185], ["O", 0.4723, 0.6056, 0.7576], ["O", 0.7017, 0.9949, 0.6564], ["Al", 0.6843, 0.6599, 0.6403], ["O", 0.3109, 0.0898, 0.8649], ["Al", 0.4314, 0.4104, 0.68], ["O", 0.6774, 0.8369, 0.9648], ["O", 0.9767, 0.5848, 0.8342], ["Si", 0.3151, 0.2055, 0.8423], ["O", 0.8006, 0.6577, 0.964], ["Si", 0.843, 0.9715, 0.6424], ["Si", 0.3048, 0.4785, 0.8409], ["Al", 0.4486, 0.0254, 0.7489], ["O", 0.318, 0.9844, 0.7191], ["O", 0.5963, 0.6519, 0.914], ["O", 0.9807, 0.4985, 0.6153], ["O", 0.6301, 0.8631, 0.8349], ["Si", 0.3117, 0.8699, 0.6929], ["O", 0.6786, 0.5515, 0.761], ["Al", 0.7724, 0.5414, 0.6912], ["O", 0.2821, 0.3199, 0.759], ["O", 0.8226, 0.6346, 0.6175], ["O", 0.9142, 0.1882, 0.816], ["O", 0.9586, 0.1386, 0.9196], ["Al", 0.8241, 0.1556, 0.9332], ["O", 0.7731, 0.1563, 0.7017], ["Al", 0.8136, 0.2908, 0.7269], ["O", 0.2756, 0.2223, 0.6764], ["Si", 0.3659, 0.4626, 0.7394], ["O", 0.3539, 0.4753, 0.8091], ["O", 0.2939, 0.8748, 0.9052], ["O", 0.4961, 0.5385, 0.9662], ["Si", 0.2826, 0.8569, 0.8107], ["O", 0.7148, 0.8372, 0.6169], ["O", 0.7831, 0.2664, 0.6536], ["Al", 0.3163, 0.3114, 0.7943], ["O", 0.3173, 0.3471, 0.8575], ["Al", 0.9522, 0.9, 0.8773], ["O", 0.8884, 0.9438, 0.8103], ["O", 0.177, 0.0886, 0.9199], ["Al", 0.4717, 0.6796, 0.8979], ["N", 0.2953, 0.1469, 0.6209], ["O", 0.8384, 0.7694, 0.8494], ["O", 0.3676, 0.508, 0.6615], ["Al", 0.6656, 0.6821, 0.9474], ["N", 0.535, 0.22, 0.7584], ["Si", 0.0779, 0.5395, 0.8167], ["O", 0.7638, 0.919, 0.7121], ["N", 0.5155, 0.042, 0.6214], ["Al", 0.1554, 0.1722, 0.6402], ["Al", 0.6006, 0.393, 0.7418], ["O", 0.9689, 0.4224, 0.7924], ["O", 0.8076, 0.1284, 0.6134], ["Si", 0.0118, 0.0288, 0.9301], ["Si", 0.8419, 0.2526, 0.7943], ["O", 0.992, 0.0203, 0.6182], ["O", 0.326, 0.1929, 0.9661], ["N", 0.8166, 0.8263, 0.6624], ["N", 0.4085, 0.9811, 0.788], ["O", 0.3375, 0.3732, 0.9238], ["Si", 0.5139, 0.1708, 0.7939], ["O", 0.461, 0.2005, 0.9221], ["O", 0.1074, 0.4444, 0.6632], ["O", 0.9855, 0.0597, 0.8602], ["O", 0.272, 0.4934, 0.7176], ["O", 0.3134, 0.626, 0.9182], ["Si", 0.4863, 0.8237, 0.8544], ["Si", 0.6344, 0.6674, 0.7715], ["O", 0.7189, 0.8398, 0.7656], ["O", 0.6189, 0.5128, 0.6693], ["O", 0.0002, 0.008, 0.9644], ["O", 0.1953, 0.839, 0.6169], ["Si", 0.9879, 0.096, 0.827], ["Al", 0.3264, 0.0005, 0.6331], ["O", 0.1881, 0.8152, 0.9621], ["O", 0.5383, 0.8587, 0.8866], ["O", 0.8208, 0.185, 0.7602]]}, "structure_after_r2scan": {"lattice_angstrom": [[9.228, 5.328, 0.0], [-9.228, 5.328, 0.0], [0.0, 0.0, 47.065]], "sites_fractional": [["Si", 0.9978, 0.4986, 0.5807], ["Si", 0.1717, 0.8313, 0.5828], ["Si", 0.998, 0.9988, 0.5822], ["Si", 0.1687, 0.3316, 0.5819], ["Si", 0.3266, 0.6574, 0.5844], ["Si", 0.3266, 0.1622, 0.5851], ["Si", 0.5064, 0.5047, 0.5836], ["Si", 0.6734, 0.8315, 0.5823], ["Si", 0.5028, 0.0051, 0.5844], ["Si", 0.6677, 0.3347, 0.5814], ["Si", 0.8327, 0.6614, 0.5814], ["Si", 0.8299, 0.1602, 0.5794], ["C", 0.1667, 0.6633, 0.5688], ["C", 0.3356, 0.0009, 0.5693], ["C", 0.1643, 0.1651, 0.5693], ["C", 0.3349, 0.498, 0.5697], ["C", 0.4996, 0.8305, 0.5727], ["C", 0.4975, 0.3316, 0.5708], ["C", 0.6699, 0.6663, 0.5681], ["C", 0.8341, 0.997, 0.5673], ["C", 0.6667, 0.1673, 0.5682], ["C", 0.8334, 0.4989, 0.5671], ["C", 0.0012, 0.8318, 0.5706], ["C", 0.0008, 0.3311, 0.5697], ["Si", 0.1672, 0.6664, 0.5289], ["Si", 0.3345, 0.0008, 0.5294], ["Si", 0.1665, 0.1665, 0.529], ["Si", 0.3338, 0.4996, 0.5292], ["Si", 0.4992, 0.8325, 0.5301], ["Si", 0.499, 0.3326, 0.5298], ["Si", 0.6673, 0.6664, 0.5285], ["Si", 0.8335, 0.9988, 0.5281], ["Si", 0.6656, 0.1666, 0.5285], ["Si", 0.8331, 0.5, 0.528], ["Si", 0.0001, 0.8331, 0.5293], ["Si", 0.0005, 0.333, 0.5287], ["C", 0.1667, 0.5, 0.5155], ["C", 0.3333, 0.8333, 0.5155], ["C", 0.1667, 1.0, 0.5155], ["C", 0.3333, 0.3333, 0.5155], ["C", 0.5, 0.6667, 0.5155], ["C", 0.5, 0.1667, 0.5155], ["C", 0.6667, 0.5, 0.5155], ["C", 0.8333, 0.8333, 0.5155], ["C", 0.6667, 1.0, 0.5155], ["C", 0.8333, 0.3333, 0.5155], ["C", 0.0, 0.6667, 0.5155], ["C", 0.0, 0.1667, 0.5155], ["Si", 0.1667, 0.5, 0.4753], ["Si", 0.3333, 0.8333, 0.4753], ["Si", 0.1667, 1.0, 0.4753], ["Si", 0.3333, 0.3333, 0.4753], ["Si", 0.5, 0.6667, 0.4753], ["Si", 0.5, 0.1667, 0.4753], ["Si", 0.6667, 0.5, 0.4753], ["Si", 0.8333, 0.8333, 0.4753], ["Si", 0.6667, 1.0, 0.4753], ["Si", 0.8333, 0.3333, 0.4753], ["Si", 0.0, 0.6667, 0.4753], ["Si", 0.0, 0.1667, 0.4753], ["C", 0.1667, 0.6667, 0.4619], ["C", 0.3333, 0.0, 0.4619], ["C", 0.1667, 0.1667, 0.4619], ["C", 0.3333, 0.5, 0.4619], ["C", 0.5, 0.8333, 0.4619], ["C", 0.5, 0.3333, 0.4619], ["C", 0.6667, 0.6667, 0.4619], ["C", 0.8333, 0.0, 0.4619], ["C", 0.6667, 0.1667, 0.4619], ["C", 0.8333, 0.5, 0.4619], ["C", 0.0, 0.8333, 0.4619], ["C", 0.0, 0.3333, 0.4619], ["Si", 0.1667, 0.6667, 0.4218], ["Si", 0.3333, 0.0, 0.4218], ["Si", 0.1667, 0.1667, 0.4218], ["Si", 0.3333, 0.5, 0.4218], ["Si", 0.5, 0.8333, 0.4218], ["Si", 0.5, 0.3333, 0.4218], ["Si", 0.6667, 0.6667, 0.4218], ["Si", 0.8333, 0.0, 0.4218], ["Si", 0.6667, 0.1667, 0.4218], ["Si", 0.8333, 0.5, 0.4218], ["Si", 0.0, 0.8333, 0.4218], ["Si", 0.0, 0.3333, 0.4218], ["C", 1.0, 0.5, 0.4085], ["C", 0.1667, 0.8333, 0.4085], ["C", 0.0, 0.0, 0.4085], ["C", 0.1667, 0.3333, 0.4085], ["C", 0.3333, 0.6667, 0.4085], ["C", 0.3333, 0.1667, 0.4085], ["C", 0.5, 0.5, 0.4085], ["C", 0.6667, 0.8333, 0.4085], ["C", 0.5, 1.0, 0.4085], ["C", 0.6667, 0.3333, 0.4085], ["C", 0.8333, 0.6667, 0.4085], ["C", 0.8333, 0.1667, 0.4085], ["Si", 1.0, 0.5, 0.3683], ["Si", 0.1667, 0.8333, 0.3683], ["Si", 0.0, 0.0, 0.3683], ["Si", 0.1667, 0.3333, 0.3683], ["Si", 0.3333, 0.6667, 0.3683], ["Si", 0.3333, 0.1667, 0.3683], ["Si", 0.5, 0.5, 0.3683], ["Si", 0.6667, 0.8333, 0.3683], ["Si", 0.5, 1.0, 0.3683], ["Si", 0.6667, 0.3333, 0.3683], ["Si", 0.8333, 0.6667, 0.3683], ["Si", 0.8333, 0.1667, 0.3683], ["C", 0.1667, 0.6667, 0.3549], ["C", 0.3333, 0.0, 0.3549], ["C", 0.1667, 0.1667, 0.3549], ["C", 0.3333, 0.5, 0.3549], ["C", 0.5, 0.8333, 0.3549], ["C", 0.5, 0.3333, 0.3549], ["C", 0.6667, 0.6667, 0.3549], ["C", 0.8333, 0.0, 0.3549], ["C", 0.6667, 0.1667, 0.3549], ["C", 0.8333, 0.5, 0.3549], ["C", 0.0, 0.8333, 0.3549], ["C", 0.0, 0.3333, 0.3549], ["H", 0.1667, 0.6667, 0.3321], ["H", 0.3333, 0.0, 0.3321], ["H", 0.1667, 0.1667, 0.3321], ["H", 0.3333, 0.5, 0.3321], ["H", 0.5, 0.8333, 0.3321], ["H", 0.5, 0.3333, 0.3321], ["H", 0.6667, 0.6667, 0.3321], ["H", 0.8333, 0.0, 0.3321], ["H", 0.6667, 0.1667, 0.3321], ["H", 0.8333, 0.5, 0.3321], ["H", 0.0, 0.8333, 0.3321], ["H", 0.0, 0.3333, 0.3321], ["Si", 0.9992, 0.5, 0.0072], ["Si", 0.1689, 0.8303, 0.996], ["Si", 0.9996, 0.0008, 0.9986], ["Si", 0.1676, 0.3397, 0.0001], ["Si", 0.3347, 0.6685, 0.0006], ["Si", 0.3295, 0.1712, 0.9998], ["Si", 0.4992, 0.5063, 0.0009], ["Si", 0.6682, 0.836, 0.9989], ["Si", 0.4994, 0.0056, 0.9986], ["Si", 0.6618, 0.3289, 0.999], ["Si", 0.8283, 0.6674, 0.9981], ["Si", 0.8324, 0.1675, 0.0013], ["C", 0.1667, 0.6676, 0.0134], ["C", 0.3305, 0.0011, 0.0116], ["C", 0.1631, 0.1689, 0.013], ["C", 0.3332, 0.503, 0.0146], ["C", 0.5006, 0.8384, 0.0121], ["C", 0.4998, 0.3367, 0.0128], ["C", 0.6668, 0.6698, 0.014], ["C", 0.8341, 0.0009, 0.0131], ["C", 0.6651, 0.1671, 0.0137], ["C", 0.8303, 0.4995, 0.0117], ["C", 0.0012, 0.8322, 0.0107], ["C", 0.9992, 0.334, 0.0144], ["Si", 0.1671, 0.6674, 0.054], ["Si", 0.3322, 0.9999, 0.0524], ["Si", 0.1659, 0.1668, 0.0531], ["Si", 0.3338, 0.5004, 0.0538], ["Si", 0.5008, 0.8346, 0.0528], ["Si", 0.4998, 0.3337, 0.0531], ["Si", 0.6669, 0.6679, 0.0534], ["Si", 0.8331, 0.9993, 0.0531], ["Si", 0.6653, 0.1659, 0.0534], ["Si", 0.8319, 0.4997, 0.0536], ["Si", 0.0006, 0.8335, 0.052], ["Si", 0.0002, 0.3329, 0.0545], ["C", 0.1667, 0.5, 0.0668], ["C", 0.3333, 0.8333, 0.0668], ["C", 0.1667, 1.0, 0.0668], ["C", 0.3333, 0.3333, 0.0668], ["C", 0.5, 0.6667, 0.0668], ["C", 0.5, 0.1667, 0.0668], ["C", 0.6667, 0.5, 0.0668], ["C", 0.8333, 0.8333, 0.0668], ["C", 0.6667, 1.0, 0.0668], ["C", 0.8333, 0.3333, 0.0668], ["C", 0.0, 0.6667, 0.0668], ["C", 0.0, 0.1667, 0.0668], ["Si", 0.1667, 0.5, 0.107], ["Si", 0.3333, 0.8333, 0.107], ["Si", 0.1667, 1.0, 0.107], ["Si", 0.3333, 0.3333, 0.107], ["Si", 0.5, 0.6667, 0.107], ["Si", 0.5, 0.1667, 0.107], ["Si", 0.6667, 0.5, 0.107], ["Si", 0.8333, 0.8333, 0.107], ["Si", 0.6667, 1.0, 0.107], ["Si", 0.8333, 0.3333, 0.107], ["Si", 0.0, 0.6667, 0.107], ["Si", 0.0, 0.1667, 0.107], ["C", 0.1667, 0.6667, 0.1204], ["C", 0.3333, 0.0, 0.1204], ["C", 0.1667, 0.1667, 0.1204], ["C", 0.3333, 0.5, 0.1204], ["C", 0.5, 0.8333, 0.1204], ["C", 0.5, 0.3333, 0.1204], ["C", 0.6667, 0.6667, 0.1204], ["C", 0.8333, 0.0, 0.1204], ["C", 0.6667, 0.1667, 0.1204], ["C", 0.8333, 0.5, 0.1204], ["C", 0.0, 0.8333, 0.1204], ["C", 0.0, 0.3333, 0.1204], ["Si", 0.1667, 0.6667, 0.1605], ["Si", 0.3333, 0.0, 0.1605], ["Si", 0.1667, 0.1667, 0.1605], ["Si", 0.3333, 0.5, 0.1605], ["Si", 0.5, 0.8333, 0.1605], ["Si", 0.5, 0.3333, 0.1605], ["Si", 0.6667, 0.6667, 0.1605], ["Si", 0.8333, 0.0, 0.1605], ["Si", 0.6667, 0.1667, 0.1605], ["Si", 0.8333, 0.5, 0.1605], ["Si", 0.0, 0.8333, 0.1605], ["Si", 0.0, 0.3333, 0.1605], ["C", 1.0, 0.5, 0.1738], ["C", 0.1667, 0.8333, 0.1738], ["C", 0.0, 0.0, 0.1738], ["C", 0.1667, 0.3333, 0.1738], ["C", 0.3333, 0.6667, 0.1738], ["C", 0.3333, 0.1667, 0.1738], ["C", 0.5, 0.5, 0.1738], ["C", 0.6667, 0.8333, 0.1738], ["C", 0.5, 1.0, 0.1738], ["C", 0.6667, 0.3333, 0.1738], ["C", 0.8333, 0.6667, 0.1738], ["C", 0.8333, 0.1667, 0.1738], ["Si", 1.0, 0.5, 0.214], ["Si", 0.1667, 0.8333, 0.214], ["Si", 0.0, 0.0, 0.214], ["Si", 0.1667, 0.3333, 0.214], ["Si", 0.3333, 0.6667, 0.214], ["Si", 0.3333, 0.1667, 0.214], ["Si", 0.5, 0.5, 0.214], ["Si", 0.6667, 0.8333, 0.214], ["Si", 0.5, 1.0, 0.214], ["Si", 0.6667, 0.3333, 0.214], ["Si", 0.8333, 0.6667, 0.214], ["Si", 0.8333, 0.1667, 0.214], ["C", 0.1667, 0.6667, 0.2274], ["C", 0.3333, 0.0, 0.2274], ["C", 0.1667, 0.1667, 0.2274], ["C", 0.3333, 0.5, 0.2274], ["C", 0.5, 0.8333, 0.2274], ["C", 0.5, 0.3333, 0.2274], ["C", 0.6667, 0.6667, 0.2274], ["C", 0.8333, 0.0, 0.2274], ["C", 0.6667, 0.1667, 0.2274], ["C", 0.8333, 0.5, 0.2274], ["C", 0.0, 0.8333, 0.2274], ["C", 0.0, 0.3333, 0.2274], ["H", 0.1667, 0.6667, 0.2501], ["H", 0.3333, 0.0, 0.2501], ["H", 0.1667, 0.1667, 0.2501], ["H", 0.3333, 0.5, 0.2501], ["H", 0.5, 0.8333, 0.2501], ["H", 0.5, 0.3333, 0.2501], ["H", 0.6667, 0.6667, 0.2501], ["H", 0.8333, 0.0, 0.2501], ["H", 0.6667, 0.1667, 0.2501], ["H", 0.8333, 0.5, 0.2501], ["H", 0.0, 0.8333, 0.2501], ["H", 0.0, 0.3333, 0.2501], ["Si", 0.8405, 0.4871, 0.6311], ["O", 0.4591, 0.3906, 0.7179], ["O", 0.3303, 0.6654, 0.966], ["O", 0.8227, 0.682, 0.7097], ["Si", 0.237, 0.4795, 0.6407], ["O", 0.1305, 0.8358, 0.8141], ["O", 0.678, 0.1844, 0.8051], ["O", 0.8438, 0.183, 0.9677], ["O", 0.9196, 0.8568, 0.9132], ["O", 0.0804, 0.8069, 0.8695], ["Si", 0.2638, 0.8872, 0.873], ["Al", 0.2111, 0.0379, 0.695], ["N", 0.4205, 0.2099, 0.8129], ["N", 0.3475, 0.8355, 0.8453], ["Si", 0.5724, 0.1717, 0.9422], ["O", 0.406, 0.5999, 0.8589], ["Al", 0.1461, 0.5074, 0.6994], ["O", 0.1764, 0.3305, 0.6193], ["Al", 0.9165, 0.2548, 0.6756], ["O", 0.5029, 0.0248, 0.9633], ["O", 0.9724, 0.3708, 0.709], ["O", 0.5596, 0.942, 0.7335], ["O", 0.2097, 0.6482, 0.8011], ["Al", 0.7186, 0.9508, 0.7465], ["O", 0.7234, 0.3783, 0.7165], ["Al", 0.3225, 0.4901, 0.9459], ["O", 0.6928, 0.3569, 0.616], ["O", 0.0313, 0.9559, 0.7028], ["O", 0.6833, 0.1595, 0.9208], ["O", 0.6504, 0.3096, 0.9644], ["Si", 0.8617, 0.8363, 0.6967], ["O", 0.2584, 0.941, 0.6691], ["Al", 0.9922, 0.7173, 0.8368], ["O", 0.1943, 0.6883, 0.6989], ["Si", 0.7388, 0.7744, 0.8248], ["Si", 0.6801, 0.1071, 0.6364], ["O", 0.1726, 0.3668, 0.9665], ["O", 0.8736, 0.53, 0.6635], ["O", 0.1415, 0.4336, 0.8384], ["Al", 0.6357, 0.955, 0.6946], ["O", 0.9734, 0.1277, 0.6591], ["O", 0.5306, 0.5387, 0.6171], ["O", 0.4597, 0.8804, 0.6818], ["Al", 0.2817, 0.7532, 0.9367], ["O", 0.6495, 0.6336, 0.8057], ["O", 0.2912, 0.615, 0.619], ["Si", 0.3257, 0.214, 0.9318], ["O", 0.1583, 0.1378, 0.818], ["O", 0.46, 0.5747, 0.7579], ["O", 0.698, 0.9835, 0.6558], ["Al", 0.68, 0.65, 0.6402], ["O", 0.3023, 0.0548, 0.864], ["Al", 0.4246, 0.394, 0.6795], ["O", 0.6757, 0.8302, 0.9644], ["O", 0.9717, 0.5492, 0.8338], ["Si", 0.3092, 0.172, 0.8416], ["O", 0.7991, 0.6504, 0.9644], ["Si", 0.8391, 0.9609, 0.642], ["Si", 0.3, 0.4445, 0.8409], ["Al", 0.4407, 0.9975, 0.7483], ["O", 0.3126, 0.9657, 0.7186], ["O", 0.6001, 0.6407, 0.914], ["O", 0.98, 0.4962, 0.6153], ["O", 0.6238, 0.8282, 0.834], ["Si", 0.307, 0.8528, 0.6922], ["O", 0.6679, 0.5219, 0.7601], ["Al", 0.7636, 0.523, 0.6911], ["O", 0.2748, 0.2881, 0.7586], ["O", 0.8203, 0.6298, 0.6173], ["O", 0.9063, 0.1472, 0.8146], ["O", 0.9418, 0.1073, 0.9185], ["Al", 0.8158, 0.1332, 0.9336], ["O", 0.7644, 0.1372, 0.7014], ["Al", 0.8045, 0.2688, 0.7268], ["O", 0.2701, 0.2056, 0.676], ["Si", 0.3553, 0.4328, 0.7392], ["O", 0.3484, 0.4405, 0.8091], ["O", 0.2893, 0.8506, 0.9048], ["O", 0.4943, 0.5318, 0.9663], ["Si", 0.2754, 0.8226, 0.8097], ["O", 0.7144, 0.8319, 0.6164], ["O", 0.7765, 0.2544, 0.6543], ["Al", 0.3107, 0.2777, 0.7937], ["O", 0.3106, 0.312, 0.8573], ["Al", 0.9467, 0.8641, 0.8773], ["O", 0.8838, 0.9039, 0.8097], ["O", 0.176, 0.08, 0.9196], ["Al", 0.4672, 0.6555, 0.8979], ["N", 0.2911, 0.1378, 0.6207], ["O", 0.8304, 0.7322, 0.8494], ["O", 0.3601, 0.4931, 0.6617], ["Al", 0.6638, 0.673, 0.9479], ["N", 0.5331, 0.1921, 0.7582], ["Si", 0.0737, 0.5051, 0.8164], ["O", 0.7573, 0.899, 0.7117], ["N", 0.513, 0.0364, 0.6212], ["Al", 0.1509, 0.1617, 0.6399], ["Al", 0.5896, 0.3634, 0.741], ["O", 0.9653, 0.3863, 0.7923], ["O", 0.8041, 0.1234, 0.6133], ["Si", 0.0091, 0.0102, 0.9296], ["Si", 0.836, 0.2172, 0.7938], ["O", 0.989, 0.0132, 0.618], ["O", 0.3246, 0.1865, 0.966], ["N", 0.8132, 0.8151, 0.6618], ["N", 0.4011, 0.9504, 0.7873], ["O", 0.3386, 0.3646, 0.9236], ["Si", 0.5099, 0.1401, 0.7936], ["O", 0.4595, 0.1901, 0.9223], ["O", 0.1012, 0.4317, 0.6631], ["O", 0.978, 0.0211, 0.8593], ["O", 0.2599, 0.465, 0.718], ["O", 0.3115, 0.6092, 0.9184], ["Si", 0.4801, 0.7912, 0.8534], ["Si", 0.6235, 0.6366, 0.7712], ["O", 0.7063, 0.8091, 0.7653], ["O", 0.612, 0.4993, 0.6692], ["O", 0.9999, 0.998, 0.9641], ["O", 0.1951, 0.8324, 0.6165], ["Si", 0.9816, 0.0574, 0.8262], ["Al", 0.3244, 0.993, 0.6328], ["O", 0.1868, 0.8058, 0.9622], ["O", 0.533, 0.8318, 0.8853], ["O", 0.8125, 0.1538, 0.7596]]}, "definitions": "The barrier for holes is the channel's valence edge less the insulator's, and that for electrons is the insulator's conduction edge less the channel's. By our own rule, the glass's valence edge passes over one filled level for every 20 anions, which in oxides usually puts it 0.2 to 0.7 eV under the highest, and with nitrogen can put it further. Its conduction edge passes over up to as many empty levels that are spread over fewer than ten atoms.", "run_times": ["r²SCAN and HSE06 on the channel's crystal (8 atoms): 8 s on 16 vCPUs (Intel Xeon).", "melt, quench and vibrations of the glass with PET-MAD, 6 runs (123 atoms): 2,632 to 2,763 s each on 4 vCPUs (AMD EPYC).", "r²SCAN relaxation of the glass in the DFT code, 6 runs (123 atoms): 181 to 323 s each on 16 vCPUs (AMD EPYC, Intel Xeon).", "levels of the glass in the DFT code, once with HSE06 and twice with dielectric-dependent PBE0, 6 runs (123 atoms): 155 to 327 s each on 16 vCPUs (AMD EPYC).", "melt and quench of the insulator on the channel with PET-MAD, 10 runs (292 atoms): 1,118 to 3,068 s each on 16 vCPUs (AMD EPYC).", "r²SCAN relaxation of the stack in the DFT code, 10 runs (388 atoms): 164 to 486 s each on 16 vCPUs (AMD EPYC, Intel Xeon)."]}